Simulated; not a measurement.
{"formula": "MnFeAl2", "space_group": "Cmmm", "property": "magnetic ground state among collinear orders", "method": {"name": "r²SCAN", "program": "dft", "known_error": "On metals of V to Ni other than oxides and halides in our tests, it told rightly whether a magnet has a net moment or is an antiferromagnet in 82 of 96, made strong magnets' net moments 14% too large on average, and gave moments to 13 of 22 that have no magnetic order. Its competing phases and elements may have used any of our builds. Put on one zero, their energies agreed within 0.13 meV per atom in nine of ten, but about one magnetic run in fifty ended in another state."}, "notes": ["The moments are spins alone, and a site's is that within a sphere whose radius is about 0.4 of its atom's shortest bond.", "r²SCAN puts the magnetic metals Cr, Fe and Co too low in energy beside many of their compounds, so one that has been made can seem unstable, most of all where that element is among its competing phases.", "Plain r²SCAN's moments in the antiferromagnetic metals that we tested were about right where the measured ones are large, but 1 to 2 μB too high where those are about 2 μB or less. Plain r²SCAN also gives moments, small or large, to many metals that have no magnetic order."], "caution": "Some of these results are doubtful; see the notes after them.", "values": {"magnetic_order": "antiferromagnetic", "kind_of_order_is_decided_in_this_method": true, "net_moment_μB_per_formula_unit": 0.0, "site_moments_μB": {"Mn": [3.16, -3.16], "Fe": [2.52, -2.52]}, "list_of_orders": [{"order": "the ground state's order (spins opposed in none of the Fe–Mn pairs at 2.67 Å, none of the Mn–Mn pairs at 2.68 Å, none of the Fe–Fe pairs at 2.68 Å and all of the Fe–Mn pairs at 3.63 Å)", "energy_meV_per_magnetic_atom": -50}, {"order": "spins opposed in none of the Fe–Mn pairs at 2.67 Å, none of the Mn–Mn pairs at 2.68 Å, none of the Fe–Fe pairs at 2.68 Å and half of the Fe–Mn pairs at 3.63 Å", "energy_meV_per_magnetic_atom": -20}, {"order": "parallel spins", "energy_meV_per_magnetic_atom": 0}, {"order": "spins opposed in all of the Fe–Mn pairs at 2.67 Å, all of the Mn–Mn pairs at 2.68 Å, all of the Fe–Fe pairs at 2.68 Å and none of the Fe–Mn pairs at 3.63 Å", "energy_meV_per_magnetic_atom": 74}, {"order": "Fe opposed to Mn (spins opposed in all of the Fe–Mn pairs at 2.67 Å, none of the Mn–Mn pairs at 2.68 Å, none of the Fe–Fe pairs at 2.68 Å and all of the Fe–Mn pairs at 3.63 Å)", "energy_meV_per_magnetic_atom": 164}]}, "measured": ["Measured on MnAl2Fe (alloy, Pm-3m): saturation moment per atom 0.44 μB (2 K, SQUID).", "Measured on MnAl2Fe (alloy, Pm-3m): saturation moment per atom 0.4725 μB (5 K, vibrating sample magnetometry)."], "structure": {"cell": {"a": 5.383, "b": 7.343, "c": 2.707}, "sites": [["Mn", "2a", 0, 0, 0], ["Fe", "2b", 0.5, 0, 0], ["Al", "4f", 0.25, 0.25, 0.5]], "relaxed_in": "r²SCAN", "starting_structure": "a calculated one from the Alexandria database"}, "ground_state": {"method": "r²SCAN", "program": "dft", "energy_above_hull_meV_per_atom": 4}, "notes_on_the_results": {"notes": ["By their coarse meshes of k-points, the list's energies can be several meV off.", "Spins are parallel out to 2.71 Å, and opposed in all of the Fe–Mn pairs at 3.67 Å and in none at 3.82 Å. The spins form alternating (010) layers, 3.7 Å apart.", "This is the lowest state found from 18 collinear starts. The list's distances and energies, per Mn or Fe atom, are from rougher runs with fewer k-points, on the structure relaxed from parallel spins. With the two compared states relaxed and with the full k-points, this state lies 60 meV per Mn or Fe atom below parallel spins. The list leaves out further states, from +76 up."]}}